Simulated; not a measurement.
{"formula": "MgNi2Sb", "space_group": "Fm-3m", "property": "surface energy and work function", "of": {"face": "(1 0 0)", "terminations": ["2 Ni, with MgSb at 1.53 Å beneath it as cut", "MgSb, with 2 Ni at 1.53 Å beneath it as cut"]}, "method": {"name": "r²SCAN on a slab", "program": "dft", "known_error": "In our r²SCAN tests, work functions were 0.2 eV too low on average and up to 0.7 (37 faces of 16 crystals), and five elements' mean surface energies within 21% of measurement; compounds' are untested."}, "notes": ["The slab has no spin, so any moment that Ni would take up at the face is left out.", "The surface stress is rough: in our test on one face of a metal, it went from 0.8 to 1.9 N/m with the mesh and the thickness.", "The cut breaks 21.4 Mg–Ni (2.65 Å), 21.4 Ni–Sb (2.65 Å) and 10.7 Mg–Sb (3.06 Å) bonds per nm², besides 10.7 Ni–Ni (3.06 Å) contacts, for the two new faces together.", "The slab's two sides differ, so its energy and stress are their means, and any pair of numbers is in the order of the terminations.", "The slab is bare and stoichiometric. A learned potential (PET-OMat) chose its cut and starting positions, from which r²SCAN relaxed it, with its middle held. A reconstruction may have been missed, and no other thickness was tried.", "The values leave out spin–orbit coupling."], "caution": "The crystal's structure or ground state is in some doubt; see the notes after the results.", "values": {"mean_surface_energy_J_per_m2": 1.24, "work_function_eV": [4.67, 3.53], "mean_tensile_surface_stress_averaged_over_directions_N_per_m": 0.6, "outer_atoms_move_out_from_slab_middle_A": [{"Ni": -0.2}, {"Mg": -0.01, "Sb": 0.02}]}, "structure": {"cell": {"a": 6.111}, "sites": [["Mg", "4a", 0, 0, 0], ["Ni", "8c", 0.25, 0.25, 0.25], ["Sb", "4b", 0.5, 0.5, 0.5]], "relaxed_in": "r²SCAN", "starting_structure": "a measured one from the Crystallography Open Database", "slab": {"atoms": 40, "thickness_A": 15.3, "surface_cell": {"a": 6.11, "b": 6.11, "gamma": 90.0}}}, "ground_state": {"method": "r²SCAN", "program": "dft", "energy_above_hull_meV_per_atom": 127, "magnetic_order": "none"}, "notes_on_the_results": {"notes": ["Relaxing doubles the face's cell.", "Another cut of this face gives 1.26 J/m².", "The remaining notes are on the crystal's structure and ground state.", "Learned potentials relaxed some other structures of this formula and put them higher, and DFT didn't calculate them, so one may still be lower."]}, "run_times": {"this_property": ["The learned potential PET-OMat, first guess at the structure, which DFT may not use (4 atoms): 10 s on 4 vCPUs (AMD EPYC).", "The learned potential PET-OMat, screening and relaxations of candidate slabs, 3 runs (at most 112 atoms): from 26 s (1 face) to 3.1 min (8 faces) on 16 vCPUs, summing to 4.2 min.", "r²SCAN relaxation in a fixed cell (28 atoms, 54 k-points, cell with vacuum, 5 steps): 39 s on 16 vCPUs (AMD EPYC).", "r²SCAN single point, 2 runs: 96 s (4 atoms, 3,510 k-points) and 3.8 min (28 atoms, 117 k-points, cell with vacuum) on 4 vCPUs (Intel Xeon).", "r²SCAN relaxation in a fixed cell, 4 runs (cell with vacuum): from 15 s (16 atoms, 81 k-points, 5 steps) to 1.9 min (32 atoms, 45 k-points, 18 steps) on 16 vCPUs (AMD EPYC), summing to 3.7 min.", "r²SCAN single point, 3 runs: from 26 s (4 atoms, 3,211 k-points) to 41 s (8 atoms, 1,782 k-points) on 4 vCPUs (AMD EPYC), summing to 97 s.", "r²SCAN single point, 4 runs: from 37 s (8 atoms, 1,976 k-points) to 51 s (32 atoms, 104 k-points, cell with vacuum) on 16 vCPUs (AMD EPYC), summing to 2.9 min.", "Together these used 3.5 vCPU-hours.", "These runs were for 5 cuts of its faces together."]}}